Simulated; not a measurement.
{"formula": "C14H12CdO8S", "space_group": "P2/c", "property": "Bader charges", "method": {"name": "r²SCAN+rVV10, with Bader's analysis of the density", "program": "our DFT code", "known_error": "In our tests on over 100 crystals, our DFT code's and VASP's mean charges of an element differed by 0.01 e in the median, and by about 0.3 e at most, in perchlorates, where our DFT code's match a calculation with all the electrons."}, "notes": ["Sites are numbered by element in the order of the structure's list, and are given only where an element's atoms differ by 0.05 e or more.", "A Bader charge is not an oxidation state: in a salt it's usually smaller, and in an alloy it also counts how the atoms share the space.", "Our own script averages the atoms' charges, and gives any maximum of the density on a bond between two like atoms of a non-metal or metalloid to those atoms.", "The remaining notes are on the crystal's structure and ground state.", "The gap in r²SCAN+rVV10 is typically 20 to 30% too narrow, by our tests."], "structure": {"cell": {"a": 12.957, "b": 5.191, "c": 12.046, "beta": 116.84}, "sites": [["Cd", "2e", 0, 0.0338, 0.25], ["H", "4g", 0.0828, 0.2565, 0.5983], ["H", "4g", 0.1151, 0.4078, 0.7263], ["H", "4g", 0.1329, 0.3171, 0.1008], ["H", "4g", 0.2808, 0.0048, 0.2373], ["H", "4g", 0.3386, 0.48, 0.9123], ["H", "4g", 0.486, 0.1703, 0.0474], ["C", "4g", 0.1451, 0.3767, 0.423], ["C", "4g", 0.2115, 0.2888, 0.0917], ["C", "4g", 0.2287, 0.4241, 0.0013], ["C", "4g", 0.2933, 0.1118, 0.1671], ["C", "4g", 0.3264, 0.3768, 0.9835], ["C", "4g", 0.3913, 0.0716, 0.1499], ["C", "4g", 0.4086, 0.2015, 0.0587], ["O", "4g", 0.0863, 0.2446, 0.682], ["O", "4g", 0.0778, 0.2643, 0.4567], ["O", "4g", 0.1447, 0.3223, 0.3194], ["O", "4g", 0.4539, 0.2813, 0.8216], ["S", "2f", 0.5, 0.8574, 0.25]], "relaxed_in": "r²SCAN+rVV10", "starting_structure": "a measured one from the Crystallography Open Database"}, "values": {"mean_charges_e": {"Cd": 1.4, "H": 0.29, "C": 0.2, "O": -1.29, "S": 2.66}, "charges_of_unlike_sites_e": {"H1": 0.66, "H2": 0.64, "H3": 0.09, "H4": 0.12, "H5": 0.11, "H6": 0.09, "C1": 1.67, "C2": -0.01, "C3": -0.03, "C4": 0.01, "C5": 0.0, "C6": -0.22, "C7": 0.01, "O1": -1.28, "O2": -1.26, "O3": -1.25, "O4": -1.38}, "mean_basin_volumes_Å3": {"Cd": 16.3, "H": 4.6, "C": 10.4, "O": 17.0, "S": 6.9}}, "ground_state": {"method": "r²SCAN+rVV10", "program": "our DFT code", "energy_above_hull_meV_per_atom": 198, "magnetic_order": "none"}, "notes_on_the_results": {"notes": ["The remaining notes are on the crystal's structure and ground state.", "Its volume ends 6% smaller than in the measured structure from which it began. The calculation leaves out thermal and zero-point expansion."]}, "run_times": {"this_property": ["Our DFT code, r²SCAN+rVV10 single point with Bader charges (72 atoms, 63 k-points): 51 s on 16 vCPUs (AMD EPYC)."]}}